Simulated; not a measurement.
{"formula": "C12H8F6O3", "space_group": "P-1", "property": "relaxed structure and formation energy", "method": {"name": "r²SCAN+rVV10", "program": "dft", "known_error": "On molecular and organic crystals with hydrogen in our tests, none with a Hubbard U, it put 14 formation energies 0.1 eV per atom below their measured enthalpies, and made volumes 5% too small, on average. Its competing phases and elements may have used any of our builds. Put on one zero, their energies agreed within 0.13 meV per atom in nine of ten, but about one magnetic run in fifty ended in another state."}, "notes": ["The hull is built from a list of measured and predicted phases of these elements, in the same method. Most of those were relaxed by a learned potential and then loosely by DFT, which in a few left the potential's cell as it was.", "The formation energy leaves out zero-point energy, which matters with so much hydrogen.", "The cohesive energy is relative to free atoms, and not to free molecules.", "An organic compound can lie far above the hull and still keep, since its bonds change only over high barriers.", "The groups are judged by their atoms' distances, and leave out bonds to metals.", "A label such as C1 counts that element's sites, in the structure's order.", "The formation energy is relative to graphite, H₂ molecules, O₂ molecules and F₂ molecules.", "Our list of phases has no other structure of this formula, so none was compared.", "In a crystal of molecules, the gap in r²SCAN+rVV10 was typically 35 to 45% narrower than by G₀W₀ in our tests."], "structure": {"cell": {"a": 4.736, "b": 9.384, "c": 13.342, "alpha": 75.05, "beta": 83.05, "gamma": 77.61}, "sites": [["C", "2i", 0.0115, 0.4985, 0.3283], ["C", "2i", 0.0199, 0.4454, 0.2387], ["C", "2i", 0.0566, 0.918, 0.7808], ["C", "2i", 0.1506, 0.6107, 0.3343], ["C", "2i", 0.1579, 0.6681, 0.7334], ["C", "2i", 0.1808, 0.5078, 0.1494], ["C", "2i", 0.2266, 0.7559, 0.8035], ["C", "2i", 0.2534, 0.6735, 0.6323], ["C", "2i", 0.3094, 0.6721, 0.2453], ["C", "2i", 0.324, 0.6203, 0.1546], ["C", "2i", 0.3906, 0.1978, 0.9349], ["C", "2i", 0.4286, 0.7704, 0.5546], ["H", "2i", 0.1375, 0.6482, 0.405], ["H", "2i", 0.1922, 0.4727, 0.0776], ["H", "2i", 0.2311, 0.2313, 0.8766], ["H", "2i", 0.2902, 0.695, 0.9532], ["H", "2i", 0.2812, 0.169, 1.0117], ["H", "2i", 0.422, 0.76, 0.2474], ["H", "2i", 0.4551, 0.765, 0.7903], ["H", "2i", 0.4457, 0.8971, 0.08], ["O", "2i", 0.1542, 0.5753, 0.5926], ["O", "2i", 0.1541, 0.6859, 0.9068], ["O", "2i", 0.4772, 0.679, 0.0649], ["F", "2i", 0.1201, 0.9967, 0.685], ["F", "2i", 0.117, 0.9899, 0.8489], ["F", "2i", 0.2331, 0.0754, 0.2084], ["F", "2i", 0.2601, 0.8873, 0.4943], ["F", "2i", 0.4038, 0.3067, 0.5101], ["F", "2i", 0.3984, 0.1743, 0.3988]], "relaxed_in": "r²SCAN+rVV10", "before_relaxation": {"source": "a measured one from the Crystallography Open Database", "space_group": "P-1", "cell": {"a": 4.931, "b": 9.437, "c": 13.466, "alpha": 75.54, "beta": 83.09, "gamma": 78.25}, "sites": [["C", "2i", 0.0102, 0.4954, 0.3279], ["C", "2i", 0.0191, 0.4429, 0.239], ["C", "2i", 0.0506, 0.9145, 0.786], ["C", "2i", 0.1469, 0.6053, 0.3352], ["C", "2i", 0.1563, 0.6698, 0.7346], ["C", "2i", 0.177, 0.5046, 0.1513], ["C", "2i", 0.2215, 0.758, 0.805], ["C", "2i", 0.2499, 0.6751, 0.6354], ["C", "2i", 0.3026, 0.6663, 0.2482], ["C", "2i", 0.317, 0.6154, 0.1577], ["C", "2i", 0.393, 0.2077, 0.9296], ["C", "2i", 0.4229, 0.771, 0.5593], ["H", "2i", 0.1351, 0.638, 0.3971], ["H", "2i", 0.1881, 0.4719, 0.0895], ["H", "2i", 0.263, 0.2418, 0.8753], ["H", "2i", 0.2723, 0.6938, 0.9454], ["H", "2i", 0.2906, 0.1784, 0.9962], ["H", "2i", 0.4001, 0.7428, 0.2497], ["H", "2i", 0.4236, 0.7635, 0.7951], ["H", "2i", 0.4706, 0.8779, 0.084], ["O", "2i", 0.1535, 0.5781, 0.5939], ["O", "2i", 0.1567, 0.6848, 0.9075], ["O", "2i", 0.4662, 0.6743, 0.0686], ["F", "2i", 0.1015, 0.9938, 0.6913], ["F", "2i", 0.1075, 0.9882, 0.8522], ["F", "2i", 0.2243, 0.0851, 0.2005], ["F", "2i", 0.2659, 0.8839, 0.4985], ["F", "2i", 0.4111, 0.3056, 0.5029], ["F", "2i", 0.4164, 0.1716, 0.3938]]}}, "values": {"formation_energy_eV_per_atom": -0.678, "energy_above_hull_meV_per_atom": 282, "cohesive_energy_eV_per_atom": 4.99, "band_gap_eV": 3.41, "gap_is_direct": true, "least_direct_gap_eV": 3.41, "density_g_per_cm3": 1.87, "volume_Å3_per_atom": 9.62, "magnetic_order": "none", "covalent_groups_of_non_metals_per_formula_unit": {"C12H8F6O3": 1}, "dimensions_of_bonding": 0, "is_polar": false, "nearest_neighbours_Å": {"H–O": 0.98, "C–H": 1.08, "C–F": 1.34, "C–C": 1.36, "C–O": 1.36}, "neighbours": {"C1, C8 and C10": "1 O at 1.36 to 1.37 Å and 2 C at 1.36 to 1.49 Å", "C2 and C5": "3 C at 1.36 to 1.50 Å", "C3 and C12": "3 F at 1.34 to 1.35 Å and 1 C at 1.49 to 1.53 Å", "C4, C6 and C9": "1 H at 1.08 Å and 2 C at 1.38 to 1.41 Å (C–C–C 117 to 120°)", "C7": "1 H at 1.09 Å, 1 O at 1.40 Å and 2 C at 1.50 and 1.53 Å", "C11": "3 H at 1.09 Å and 1 O at 1.43 Å", "H1, H2, H3, H5, H6, H7 and H8": "1 C at 1.08 to 1.09 Å", "H4": "1 O at 0.98 Å, facing 1 O at 1.78 Å (O–H···O 163°)", "O1 and O3": "2 C at 1.36 to 1.43 Å (106 to 117° apart)", "O2": "1 H at 0.98 Å and 1 C at 1.40 Å", "F1, F2, F3, F4, F5 and F6": "1 C at 1.34 to 1.35 Å"}, "lowest_mixture_of_other_formulas": [{"formula": "(H3O)(HF)3F", "space_group": "P-1", "share_of_atoms": 0.379, "formation_energy_eV_per_atom": -1.541, "structure_is_from": "the Materials Project"}, {"formula": "C", "share_of_atoms": 0.379}, {"formula": "HF", "space_group": "Cmc2_1", "share_of_atoms": 0.138, "formation_energy_eV_per_atom": -1.678, "structure_is_from": "our own calculations"}, {"formula": "CO2", "space_group": "Pa-3", "share_of_atoms": 0.103, "formation_energy_eV_per_atom": -1.384, "structure_is_from": "the Materials Project"}], "energy_above_that_mixture_meV_per_atom": 282}, "measured": ["Measured at 100 K: a = 4.931 Å, b = 9.437 Å, c = 13.466 Å, α = 75.54°, β = 83.09° and γ = 78.25° (Smith et al., Organic letters, 2017; COD 1546608). The relaxed volume is 5.8% smaller. In the measured cell, the relaxed fractional coordinates put every atom but H within 0.13 Å of its measured place, and every H within 0.21 Å. A measured place of H is often rough, above all where it was found with X-rays, which hardly see H and put it too near the atom that it is bonded to."], "notes_on_the_results": {"notes": ["DFT reaches this structure both by itself and after a learned potential has taken the relaxation's first steps. No distortion of lower symmetry was looked for, except any that an order of spins or orbitals brings, so the crystal may be unstable against one.", "Its volume ends 6% smaller than in the measured structure from which it began. The calculation leaves out thermal and zero-point expansion.", "The strongest bonds, judged by their lengths, form separate C₁₂H₈O₃F₆ groups, and the shortest contact between those is H–O at 1.78 Å. Between atoms other than H it is O–O at 2.73 Å.", "No moments survive from a start with parallel spins.", "The band gap is direct, at the zone-boundary point k = (0.5, 0.5, 0). Here k is in the reciprocal axes of the conventional cell."]}, "run_times": {"relaxation_and_ground_state": ["The learned potential PET-MAD, first guess at the structure, which DFT may not use (58 atoms): 27 s on 4 vCPUs (Intel Xeon).", "r²SCAN+rVV10 single point, 2 runs (58 atoms, 24 k-points, spin-polarised): 19 to 35 s each on 16 vCPUs (Intel Xeon).", "r²SCAN+rVV10 relaxation, 5 runs (58 atoms): from 16 s (24 k-points, 2 steps) to 76 s (24 k-points, 14 steps) on 16 vCPUs, summing to 3.1 min.", "r²SCAN+rVV10 single point with band energies, 3 runs (58 atoms, 24 k-points): from 10 s (bands at 38 k-points) to 65 s (bands at 126 k-points) on 16 vCPUs, summing to 89 s.", "Together these used 90 vCPU-minutes."]}}